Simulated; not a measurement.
{"formula": "Ba3Zn2As4", "space_group": "C2/m", "property": "Seebeck coefficient against doping and temperature", "of": {"carriers": "electrons"}, "method": {"name": "Boltzmann equation at a constant relaxation time, on HSE06's bands with spin–orbit coupling, as our own script fitted them to its levels and r²SCAN's", "program": "The DFT code and BoltzTraP2 26.3.1", "known_error": "In our tests on five undoped semimetals at 300 K, it had the wrong sign in two, and missed the measured coefficients by 8 to 79 μV/K, while it gave another, Fe₂VAl, a false gap of about 1 eV. In later tests with the DFT code on ScAs and WSi₂, whose bands overlap by over 1 eV, it had the right signs, and missed their small coefficients by up to 7 μV/K. In our tests on 16 doped crystals with gaps under 1 eV in r²SCAN, it missed 66 measured coefficients by 20 μV/K in the median, and nine in ten by under 70."}, "notes": ["BoltzTraP2 interpolated the bands from 586 k-points that symmetry leaves distinct, and misses further points near the edges by about 2 meV.", "Each mass is that of one parabolic band with as many electrons and the same conductivity or Seebeck coefficient. Those are of the electrons alone, and count the undoped crystal's own among them.", "While one sign of carrier conducts, the coefficient depends on how the relaxation time changes with energy, and not on its length. The second set of values has scattering in proportion to the density of states, which in doped crystals missed measurements by more, nearly always falling short, and sometimes had the wrong sign. Among undoped semimetals it had the measured sign in CoSi, NbP, NbAs, TaAs and ScAs, but on r²SCAN's bands not in Fe₂VAl.", "Doping only moves the Fermi level in the static crystal's bands, which is crude at 10²¹ per cm³. Phonon drag and polarons are left out, and whether the crystal can be so doped or so heated isn't calculated."], "caution": "Some of these results are doubtful; see the notes after them.", "values": {"net_doping_per_cm3": [1e+18, 1e+19, 1e+20, 1e+21], "seebeck_coefficient_microvolt_per_K": {"300 K": [-5, -17, -73, null], "600 K": [-8, -16, -70, null], "900 K": [-13, -18, -58, null]}, "seebeck_coefficient_with_scattering_by_density_of_states_microvolt_per_K": {"300 K": [-10, -20, -66, null], "600 K": [-16, -22, -68, null], "900 K": [-26, -29, -60, null]}, "seebeck_coefficient_by_axis_microvolt_per_K": {"best conducting": {"300 K": [-47, -58, -85, null], "600 K": [-58, -64, -97, null], "900 K": [-63, -67, -93, null]}, "second": {"300 K": [38, 26, -57, null], "600 K": [43, 37, -32, null], "900 K": [41, 36, -11, null]}, "third": {"300 K": [13, 15, 27, null], "600 K": [43, 43, 40, null], "900 K": [72, 70, 56, null]}}, "conductivity_over_relaxation_time_1e18_per_ohm_m_s": {"300 K": [4.7, 4.8, 7.8, null], "600 K": [8.1, 8.1, 9.9, null], "900 K": [11, 11, 13, null]}, "conductivity_over_relaxation_time_by_axis_1e18_per_ohm_m_s": {"best conducting": {"300 K": [7.0, 7.3, 14, null], "600 K": [12, 13, 18, null], "900 K": [18, 18, 22, null]}, "second": {"300 K": [6.8, 6.6, 8.6, null], "600 K": [11, 11, 12, null], "900 K": [16, 16, 15, null]}, "third": {"300 K": [0.45, 0.44, 0.37, null], "600 K": [0.46, 0.45, 0.39, null], "900 K": [0.51, 0.5, 0.43, null]}}, "undoped_seebeck_coefficient_microvolt_per_K": {"300 K": -3, "600 K": -7, "900 K": -12}, "undoped_seebeck_coefficient_with_scattering_by_density_of_states_microvolt_per_K": {"300 K": -9, "600 K": -15, "900 K": -25}, "undoped_seebeck_coefficient_by_axis_microvolt_per_K": {"best conducting": {"300 K": -46, "600 K": -57, "900 K": -63}, "second": {"300 K": 39, "600 K": 44, "900 K": 41}, "third": {"300 K": 13, "600 K": 43, "900 K": 72}}, "undoped_conductivity_over_relaxation_time_1e18_per_ohm_m_s": {"300 K": 4.7, "600 K": 8.1, "900 K": 11}, "undoped_conductivity_over_relaxation_time_by_axis_1e18_per_ohm_m_s": {"best conducting": {"300 K": 7.0, "600 K": 12, "900 K": 18}, "second": {"300 K": 6.8, "600 K": 11, "900 K": 16}, "third": {"300 K": 0.45, "600 K": 0.46, "900 K": 0.51}}, "undoped_carriers_of_each_sign_per_cm3": {"300 K": 3.3e+19, "600 K": 6.1e+19, "900 K": 9.2e+19}, "fermi_level_above_the_conduction_band_bottom_eV": {"300 K": [0.05, 0.05, 0.11, null], "600 K": [0.05, 0.05, 0.11, null], "900 K": [0.05, 0.06, 0.11, null]}, "conductivity_mass_in_electron_masses": {"300 K": [0.37, 0.37, 0.4, null], "600 K": [0.4, 0.4, 0.42, null], "900 K": [0.43, 0.43, 0.44, null]}, "seebeck_mass_in_electron_masses": {"300 K": [0.69, 0.69, 0.71, null], "600 K": [0.66, 0.66, 0.63, null], "900 K": [0.6, 0.6, 0.58, null]}, "highest_power_factor_over_relaxation_time_1e10_W_per_m_K2_s": {"300 K": 4.5, "600 K": 8.6, "900 K": 12}, "doping_at_that_power_factor_per_cm3": {"300 K": 1e+20, "600 K": 2e+20, "900 K": 3e+20}, "seebeck_coefficient_at_that_power_factor_microvolt_per_K": {"300 K": -69, "600 K": -74, "900 K": -75}, "overlap_of_these_bands_eV": 0.08}, "structure": {"cell": {"a": 16.849, "b": 4.467, "c": 7.201, "beta": 113.36}, "sites": [["Ba", "2a", 0, 0, 0], ["Ba", "4i", 0.1444, 0, 0.5835], ["Zn", "4i", 0.3297, 0, 0.0395], ["As", "4i", 0.2062, 0, 0.1625], ["As", "4i", 0.4887, 0, 0.3198]], "relaxed_in": "r²SCAN+rVV10", "starting_structure": "a measured one from the Crystallography Open Database"}, "ground_state": {"method": "r²SCAN+rVV10", "program": "dft", "energy_above_hull_meV_per_atom": 3, "magnetic_order": "none"}, "notes_on_the_results": {"notes": ["The bands are r²SCAN's, corrected by a fit to HSE06's own levels at 51 k-points. Near the edges the fit misses a point that is left out of it by about 17 meV, on average.", "The bands have an overlap of 0.08 eV, against an overlap of 0.06 eV in r²SCAN with spin–orbit coupling. A narrow gap or an overlap can change much with the method, and these results with it. HSE06 was made self-consistent on a thin k-mesh, which can widen a narrow gap by about 0.05 eV.", "Within 0.3 eV of their bottom, the conduction bands have minima at the zone-boundary point k = (0, 0, 0.5) (one valley). Here k is in the reciprocal axes of the conventional cell. Valleys with a barrier of under 15 meV between them count as one.", "If the real crystal has a gap, even HSE06 may leave it too narrow or closed, since the structure was relaxed without one, which can move the bonds that set it.", "The undoped crystal's own electrons and holes change the coefficient by 10 μV/K or more up to 10²⁰ per cm³ at 300 K, up to 10²⁰ at 600 K and up to 10²⁰ at 900 K, and the second set's often at heavier doping and lower temperature too. Those values hang on the overlap, and on giving electrons and holes the same relaxation time.", "The undoped values hang on the overlap, and the coefficient above all on the assumption that electrons and holes have the same relaxation time.", "A null Seebeck coefficient at one doping is where the Fermi level would lie over 0.5 eV beyond the overlap, which wasn't calculated.", "The values without an axis are for grains of all orientations side by side. In so low a symmetry the axes are the conductivity's principal ones, which are found anew at each doping and temperature. It can conduct under 5% as well along the third as it does at best, so the coefficient there is of little use, and a few carriers of the other sign can set it.", "The highest power factor is sought among the dopings of 10¹⁷ to 10²¹ per cm³ that give the coefficient the carriers' own sign, and leave the Fermi level within 0.5 eV of the overlap. At 300, 600 and 900 K its coefficient is under 100 μV/K in size, so the carriers' own conduction of heat would leave a poor thermoelectric.", "The remaining notes are on the crystal's structure and ground state.", "The ground state's bands, in r²SCAN+rVV10, touch or overlap only slightly, and that functional can close a real gap."]}, "run_times": {"this_property": ["r²SCAN single point (9 atoms, 50 k-points): 8 s on 4 vCPUs (AMD EPYC).", "r²SCAN single point (9 atoms, 384 k-points): 11 s on 16 vCPUs (AMD EPYC).", "r²SCAN single point with band energies, 3 runs (9 atoms, 200 k-points): from 10 s (bands at 52 k-points) to 20 s (bands at 282 k-points) on 16 vCPUs (AMD EPYC), summing to 41 s.", "r²SCAN+SOC single point with band energies, 10 runs (9 atoms, 243 k-points): from 23 s (bands at 7 k-points) to 2.1 min (bands at 96 k-points) on 16 vCPUs, summing to 8.8 min.", "Gaussian-process model of a hybrid's correction to the bands, 4 runs: 1 to 2 s each on 4 vCPUs (AMD EPYC), summing to 7 s.", "HSE06+SOC single point with band energies, 3 runs (9 atoms, 16 k-points, light settings): from 8.5 min to 24 min (both of those: bands at 13 k-points) on 16 vCPUs, summing to 45 min.", "BoltzTraP2, band interpolation and Boltzmann transport (9 atoms, 5 bands, 586 irreducible k-points): 18 s on 4 vCPUs (AMD EPYC).", "BoltzTraP2, band interpolation and search for valleys (9 atoms, 5 bands, 586 irreducible k-points): 16 s on 4 vCPUs (AMD EPYC).", "Together these used 15 vCPU-hours."]}}